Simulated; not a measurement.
{"formula": "Ba2Sb2As", "space_group": "Immm", "property": "optical response and colour of a metal", "method": {"name": "r²SCAN+rVV10", "program": "dft", "known_error": "In our tests on 21 metals, its reflectance near 633 nm missed the measured one by 4 percentage points in the median, but by 19 to 28 in copper, TiN and AuAl₂, and in an earlier test by 38 in VN."}, "notes": ["The spectrum is that of independent particles, without local fields or spin–orbit coupling. The free electrons' damping isn't calculated, but taken as 0.1 eV. The transitions between bands are smeared by 0.1 eV, and their lifetimes, which would smooth peaks and dips, are left out.", "The lowest plasmon is taken as the first energy at which ε₁ rises through zero with an ε₂ under 2, or under 5 if that zero is sharp. The strongest peak of energy loss can lie far higher. Over 8 eV ε₁ often grazes zero, so the plasmon can be many eV wide, and another zero could have counted. Its energy hasn't been tested against measurement."], "values": {"unscreened_plasma_energy_of_free_electrons_eV": 3.95, "least_unscreened_plasma_energy_over_polarisations_eV": 0.58, "polarisation_of_plasmon_and_onset": "along b", "lowest_plasmon_eV": 10.39, "interband_onset_eV": null, "reflectance_percent": {"450 nm": 48, "550 nm": 52, "633 nm": 52, "650 nm": 51}, "permittivity_at_633_nm": {"ε1": 1.9, "ε2": 14}, "dip_in_reflectance": {"wavelength_nm": 480, "reflectance_percent": 45}, "interband_ε2": {"0.5 eV": 2.4, "0.75 eV": 8.3, "1 eV": 13, "1.25 eV": 13, "1.5 eV": 20, "2 eV": 13, "3 eV": 10, "5 eV": 6.7}, "colour_CIELAB": {"L*": 77, "a*": 1, "b*": 4, "C*": 4}, "sunlight_absorbed_by_an_opaque_piece_percent": 51, "daylight_through_a_10_nm_film_percent": 30, "width_of_hyperbolic_range_eV": 0.47, "absorption_of_a_small_sphere_in_water_um2_per_um3": {"400 to 700 nm": 14, "700 to 1350 nm": 3.2}, "mean_interband_ε2_from_800_to_2500_nm": 12}, "structure": {"cell": {"a": 4.4, "b": 7.601, "c": 10.047}, "sites": [["Ba", "4i", 0, 0, 0.2661], ["Sb", "4g", 0, 0.2931, 0], ["As", "2b", 0, 0.5, 0.5]], "relaxed_in": "r²SCAN+rVV10", "starting_structure": "a guess, made by putting other elements into another crystal's structure, and relaxing or resizing it with learned potentials"}, "ground_state": {"method": "r²SCAN+rVV10", "program": "dft", "energy_above_hull_meV_per_atom": 125, "magnetic_order": "none"}, "notes_on_the_results": {"notes": ["A reflectance is a flat surface's at normal incidence, and the colour is that of its mirror reflection in daylight. They and ε are means over polarisations. The film is free-standing, and the sunlight is AM1.5G. The sphere is far smaller than the wavelength, and a value for a range is a mean over photon energy. The dip is the lowest clear local minimum from 390 to 750 nm, and its place is only rough.", "The crystal is so anisotropic that the film is calculated from the whole tensor of ε, and not from its mean. The film's value is the daylight that passes through flat grains which are much wider than the wavelength, averaged over all their orientations, for unpolarised light that falls face on. A single crystal 10 nm thick would pass 22 to 39%, depending on its orientation. A film whose grains are far smaller than its thickness would pass 31%, by Bruggeman's effective medium. We haven't tested either model of the grains against a measured film, and grains of a size between them can give a value outside both.", "The free electrons' plasma energy is 3.95 eV (3.0 along a, 6.1 along b and 0.6 along c). The plasmon is given for light polarised along b, where the crystal conducts best. That polarisation's ε₁ first rises through zero at 1.20 eV, but with an ε₂ of 27 that is too damped to count as a plasmon. The lowest zero that is sharp, or has little loss, is the plasmon at 10.39 eV.", "Up to 8 eV, the mean ε₂ of the transitions between bands has local peaks of 21 at 1.5 eV and 13 at 2.8 eV. For light polarised along b, the ε₂ of the transitions between bands is already over 1 at 0.3 eV, the lowest energy that is looked at, so no onset is given. A clear window, in which it stays under 1 just above the plasmon, is looked for only where the plasmon lies under 5 eV.", "At 633 nm, by axis, ε is 9.1 + 20i along a, −16 + 16i along b and 13 + 4.4i along c. Depending on the polarisation, it reflects 49% along a, 74% along b and 34% along c, a contrast of 40 points.", "The absorption of a small sphere of it in water has no strong, clear peak between 0.5 and 5 eV, but rises to 70 μm² per μm³ by 5 eV. The sphere's plasmon needs ε₁ near −3.5 and a small ε₂.", "From 0.3 eV, the lowest energy that is looked at, to 0.77 eV the crystal is hyperbolic: ε₁ is negative for one polarisation and positive for another, and in both larger in size than ε₂. The loss matters least at 0.46 eV, where ε is −19 + 11i along a, −136 + 40i along b and 9.3 + 1.4i along c. Its upper end is set by the negative ε₁, and just beyond it ε is −24 + 26i along b. The next widest such range is from 1.96 to 2.38 eV."]}, "run_times": {"this_property": ["r²SCAN+rVV10 single point with independent-particle optics (5 atoms, 360 k-points, 89 bands, k·p interpolation between the k-points): 56 s on 4 vCPUs (AMD EPYC)."]}}